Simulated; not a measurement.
{"material": "Na(110) on TaN-ended Ta₂N(−12−11) (ε-Fe₂N structure)", "family": "metal films on conducting carbides and nitrides", "design": {"metal": "Na(110)", "substrate": "Ta2N(-12-11):TaN"}, "interface": "Na(110) on TaN-ended Ta₂N(−12−11) (ε-Fe₂N structure)", "metal_structure": "bcc", "model": "A clean film on a clean face, at 0 K. It is strained to a common cell with at least six of its atoms to a layer, and never to a smaller one or a multiple of that, even where the two lattices match, so it usually meets the face at many different sites. The work of adhesion is the work to part them, or twice the metal's surface energy if that is less. The contact angle follows from it by the Young–Dupré equation.", "method": "r²SCAN+rVV10 with PAW at 450 eV, in the DFT code. The learned potential PET-MAD searched for the face's reconstruction and the film's placing, and DFT relaxed the lowest that it found, with the ceramic's lower half held and the film's outer layers rigid. There is no dipole correction. Each material's crystal and surface energy, and an insulator's band edges, were calculated once beforehand, and aren't among this design's timed runs.", "check_against_measurements": {"summary": "The work of adhesion was compared with published wetting, mostly read at second hand (Samsonov 1980, Xiao 1996, Nicholas 1998, Frage 2002, and others). Nearly all is of liquid drops, whose works were divided by 0.78, the median ratio of the liquids' measured tensions to the calculated surface energies. Only six pairs on these crystals were scored, too few for a verdict. Changes between Ag, Cu, Co and Ni on TiN were 0.89 J/m² off, against 1.68 for predicting none. The one change of substrate was 2.7 J/m² off, against a single doubtful angle for Co on ZrN, so the least change is supported only for a change of metal. On TiN and TiC, Ag, Cu, Co and Sn came out 0.5 to 1.2 J/m² too high. Pairs that reacted in the laboratory or were disputed were left out, though some are allowed here, such as Co on TiC. The angle was not scored, and the height is unchecked. Those six are all on the rock salt structure. Two that were found later, Cu on Mo₂C and Ag on Ti₂SnC, were missed by 0.1 and 0.2 J/m². The second was calculated to wet fully, so its value is just twice silver's surface energy. The other structures are unchecked, as are films of Sb, Bi and compounds.", "properties": {"work of adhesion": {"bar": "missed, with an error in a change of 1.30 J/m² where at most 0.45 was allowed, on 4 independent changes where 8 were needed", "least_change_taken_as_resolved": "1.5 J/m²"}}}, "warnings": ["This face's ending names its highest atoms, or an ionic crystal's highest cation, which needn't make up its whole outer plane.", "To fit the cell, the film is strained by over 7% in one direction, far more than a thick film would hold. The work to part is that strained film's, while the metal's surface energy, which sets the contact angle and caps the work of adhesion, is the unstrained one."], "caution": "Some of these results are doubtful; see the notes after them.", "work_of_adhesion_J_per_m2": 0.53, "work_to_part_J_per_m2": 1.12, "work_to_part_before_sides_relax_J_per_m2": 1.17, "work_to_part_by_PET_MAD_J_per_m2": 1.04, "given_back_as_sides_relax_J_per_m2": {"film": 0.04, "ceramic": 0.02}, "contact_angle_degrees": 0, "metal_surface_energy_J_per_m2": 0.26, "ceramic_surface_energy_mean_of_both_faces_J_per_m2": 2.78, "first_layer_above_highest_ceramic_atom_angstrom": 2.62, "first_layer_to_nearest_ceramic_atom": {"Na–Ta": {"least_angstrom": 3.23, "mean_angstrom": 3.33, "film_atoms": 8, "film_atoms_near_the_least": 8, "near_means_within_angstrom": 0.35}, "Na–N": {"least_angstrom": 2.54, "mean_angstrom": 3.41, "film_atoms": 8, "film_atoms_near_the_least": 2, "near_means_within_angstrom": 0.35}}, "in_the_top_angstrom_of_a_cell_of_the_bare_face": "2 N and 6 Ta", "area_angstrom2": 102.1, "film_principal_strains": [0.0744, -0.0517], "angle_as_laid_between_film_shortest_in_plane_bond_and_face_shortest_repeat_degrees": 0.0, "k_mesh": [4, 2, 1], "crystals": ["Ta₂N is indexed in P-31m, with a = 5.279 Å, c = 4.921 Å, as DFT relaxed it. It started from the Materials Project's entry mp-1079438, which PET-MAD relaxed first."], "structure_relaxed_by_PET_MAD": {"cell_angstrom": [[7.217, 0.0, 0.0], [-2.849, 14.149, 0.0], [0.0, 0.0, 30.823]], "elements": ["Ta", "Ta", "Ta", "Ta", "Ta", "Ta", "N", "N", "N", "N", "Ta", "Ta", "Ta", "Ta", "Ta", "Ta", "N", "N", "Ta", "Ta", "Ta", "Ta", "Ta", "Ta", "N", "N", "N", "N", "Ta", "Ta", "Ta", "Ta", "Ta", "Ta", "N", "N", "Ta", "Ta", "Ta", "Ta", "Ta", "Ta", "N", "N", "N", "N", "Ta", "Ta", "Ta", "Ta", "Ta", "Ta", "N", "N", "Ta", "Ta", "Ta", "Ta", "Ta", "Ta", "N", "N", "N", "N", "Ta", "Ta", "Ta", "Ta", "Ta", "Ta", "N", "N", "Na", "Na", "Na", "Na", "Na", "Na", "Na", "Na", "Na", "Na", "Na", "Na", "Na", "Na", "Na", "Na", "Na", "Na", "Na", "Na", "Na", "Na", "Na", "Na", "Na", "Na", "Na", "Na", "Na", "Na", "Na", "Na"], "positions_angstrom": [[-0.866, 12.525, 13.521], [0.555, 5.45, 13.522], [4.458, 10.232, 13.556], [5.878, 3.158, 13.558], [2.411, 7.768, 13.536], [3.831, 0.698, 13.532], [4.216, 12.322, 13.595], [5.639, 5.246, 13.594], [0.324, 7.586, 13.6], [1.745, 0.511, 13.595], [0.053, 9.753, 13.289], [1.472, 2.678, 13.29], [2.045, 12.195, 13.267], [3.468, 5.119, 13.272], [5.45, 7.356, 13.188], [6.872, 0.28, 13.185], [3.925, 8.607, 12.309], [5.348, 1.534, 12.308], [2.419, 9.836, 11.342], [3.841, 2.762, 11.341], [4.314, 12.214, 11.294], [5.738, 5.14, 11.295], [0.456, 7.512, 11.295], [1.878, 0.438, 11.293], [0.273, 9.652, 11.183], [1.696, 2.578, 11.184], [2.179, 11.978, 11.178], [3.603, 4.904, 11.18], [2.02, 14.132, 10.928], [3.445, 7.057, 10.929], [-1.866, 9.384, 10.936], [-0.444, 2.311, 10.935], [0.048, 11.78, 10.952], [1.472, 4.706, 10.954], [-1.423, 12.984, 9.966], [0.001, 5.909, 9.967], [5.746, 7.113, 8.975], [7.17, 0.038, 8.975], [0.46, 9.472, 8.974], [1.884, 2.397, 8.974], [2.39, 11.829, 8.974], [3.814, 4.754, 8.974], [2.184, 13.968, 8.788], [3.608, 6.893, 8.788], [-1.678, 9.251, 8.788], [-0.253, 2.177, 8.788], [-1.838, 11.378, 8.619], [-0.414, 4.303, 8.619], [0.067, 13.706, 8.619], [1.492, 6.631, 8.619], [3.411, 9.024, 8.574], [4.836, 1.95, 8.574], [1.892, 10.266, 7.622], [3.317, 3.191, 7.622], [0.38, 11.506, 6.736], [1.805, 4.431, 6.736], [2.372, 13.814, 6.606], [3.796, 6.739, 6.606], [-1.487, 9.098, 6.606], [-0.062, 2.023, 6.606], [-1.685, 11.241, 6.297], [-0.261, 4.166, 6.297], [0.232, 13.583, 6.298], [1.656, 6.509, 6.298], [1.37, 8.58, 6.499], [2.795, 1.505, 6.499], [3.445, 11.113, 6.504], [4.869, 4.039, 6.504], [-1.95, 13.413, 6.347], [-0.525, 6.339, 6.347], [5.266, 7.505, 5.5], [6.69, 0.43, 5.5], [3.872, 7.137, 16.274], [7.349, 7.608, 16.115], [6.018, 10.865, 16.425], [5.885, 14.627, 16.1], [4.589, 17.917, 16.423], [2.264, 10.423, 16.086], [9.609, 14.151, 16.247], [8.04, 17.47, 16.106], [2.812, 5.453, 19.331], [6.406, 5.613, 19.322], [5.107, 9.027, 19.375], [3.928, 12.552, 19.273], [2.236, 16.157, 19.365], [8.73, 9.009, 19.381], [7.551, 12.618, 19.269], [5.834, 16.056, 19.43], [4.34, 7.249, 22.347], [7.948, 7.249, 22.347], [6.334, 10.786, 22.347], [4.719, 14.324, 22.347], [3.105, 17.861, 22.347], [2.725, 10.786, 22.347], [8.328, 14.324, 22.347], [6.713, 17.861, 22.347], [3.342, 5.48, 25.323], [6.951, 5.48, 25.323], [5.336, 9.018, 25.323], [3.722, 12.555, 25.323], [2.108, 16.092, 25.323], [8.945, 9.018, 25.323], [7.33, 12.555, 25.323], [5.716, 16.092, 25.323]]}, "structure_relaxed_by_DFT": {"cell_angstrom": [[7.217, 0.0, 0.0], [-2.849, 14.149, 0.0], [0.0, 0.0, 30.823]], "elements": ["Ta", "Ta", "Ta", "Ta", "Ta", "Ta", "N", "N", "N", "N", "Ta", "Ta", "Ta", "Ta", "Ta", "Ta", "N", "N", "Ta", "Ta", "Ta", "Ta", "Ta", "Ta", "N", "N", "N", "N", "Ta", "Ta", "Ta", "Ta", "Ta", "Ta", "N", "N", "Ta", "Ta", "Ta", "Ta", "Ta", "Ta", "N", "N", "N", "N", "Ta", "Ta", "Ta", "Ta", "Ta", "Ta", "N", "N", "Ta", "Ta", "Ta", "Ta", "Ta", "Ta", "N", "N", "N", "N", "Ta", "Ta", "Ta", "Ta", "Ta", "Ta", "N", "N", "Na", "Na", "Na", "Na", "Na", "Na", "Na", "Na", "Na", "Na", "Na", "Na", "Na", "Na", "Na", "Na", "Na", "Na", "Na", "Na", "Na", "Na", "Na", "Na", "Na", "Na", "Na", "Na", "Na", "Na", "Na", "Na"], "positions_angstrom": [[-0.876, 12.524, 13.483], [0.55, 5.448, 13.488], [4.451, 10.286, 13.491], [5.87, 3.211, 13.492], [2.374, 7.748, 13.482], [3.793, 0.675, 13.48], [4.162, 12.347, 13.576], [5.588, 5.272, 13.577], [0.295, 7.614, 13.6], [1.714, 0.54, 13.596], [0.066, 9.741, 13.256], [1.484, 2.666, 13.256], [2.044, 12.178, 13.236], [3.471, 5.105, 13.237], [5.438, 7.363, 13.183], [6.858, 0.287, 13.182], [3.913, 8.613, 12.344], [5.334, 1.538, 12.343], [2.407, 9.845, 11.315], [3.829, 2.771, 11.315], [4.313, 12.234, 11.271], [5.738, 5.159, 11.272], [0.436, 7.505, 11.281], [1.858, 0.431, 11.279], [0.273, 9.657, 11.166], [1.695, 2.583, 11.166], [2.173, 11.974, 11.157], [3.597, 4.9, 11.158], [1.99, 14.131, 10.935], [3.416, 7.057, 10.936], [-1.874, 9.414, 10.941], [-0.451, 2.34, 10.941], [0.05, 11.775, 10.929], [1.475, 4.7, 10.931], [-1.416, 12.976, 9.957], [0.008, 5.902, 9.957], [5.746, 7.113, 8.975], [7.17, 0.038, 8.975], [0.46, 9.472, 8.974], [1.884, 2.397, 8.974], [2.39, 11.829, 8.974], [3.814, 4.754, 8.974], [2.184, 13.968, 8.788], [3.608, 6.893, 8.788], [-1.678, 9.251, 8.788], [-0.253, 2.177, 8.788], [-1.838, 11.378, 8.619], [-0.414, 4.303, 8.619], [0.067, 13.706, 8.619], [1.492, 6.631, 8.619], [3.411, 9.024, 8.574], [4.836, 1.95, 8.574], [1.892, 10.266, 7.622], [3.317, 3.191, 7.622], [0.38, 11.506, 6.736], [1.805, 4.431, 6.736], [2.372, 13.814, 6.606], [3.796, 6.739, 6.606], [-1.487, 9.098, 6.606], [-0.062, 2.023, 6.606], [-1.685, 11.241, 6.297], [-0.261, 4.166, 6.297], [0.232, 13.583, 6.298], [1.656, 6.509, 6.298], [1.37, 8.58, 6.499], [2.795, 1.505, 6.499], [3.445, 11.113, 6.504], [4.869, 4.039, 6.504], [-1.95, 13.413, 6.347], [-0.525, 6.339, 6.347], [5.266, 7.505, 5.5], [6.69, 0.43, 5.5], [3.964, 7.172, 16.262], [7.495, 7.499, 16.151], [6.134, 10.877, 16.364], [6.023, 14.553, 16.132], [4.614, 17.924, 16.389], [2.325, 10.4, 16.112], [9.697, 14.197, 16.252], [8.018, 17.464, 16.096], [2.812, 5.49, 19.248], [6.411, 5.619, 19.277], [5.093, 9.056, 19.297], [3.926, 12.541, 19.201], [2.134, 16.181, 19.298], [8.701, 9.052, 19.332], [7.546, 12.65, 19.223], [5.749, 16.083, 19.37], [4.339, 7.24, 22.296], [7.948, 7.24, 22.296], [6.333, 10.777, 22.296], [4.719, 14.315, 22.296], [3.105, 17.852, 22.296], [2.725, 10.777, 22.296], [8.327, 14.315, 22.296], [6.713, 17.852, 22.296], [3.342, 5.471, 25.273], [6.95, 5.471, 25.273], [5.336, 9.009, 25.273], [3.722, 12.546, 25.273], [2.108, 16.083, 25.273], [8.944, 9.009, 25.273], [7.33, 12.546, 25.273], [5.716, 16.083, 25.273]]}, "work_of_adhesion_is_capped": "The calculated work to part is larger than the metal's own work of cohesion, so the work of adhesion is the latter. The work to part is the interface's, and a margin of under about 0.1 J/m² doesn't settle which would break first.", "notes_on_the_results": {"warnings": ["The first layer's atoms have moved sideways against one another by 0.9 Å in rms, so that layer has turned or rearranged under the rest of the film, and the results are for that structure. In PET-MAD this placing takes 1.04 J/m² to part, against a median of 1.04 for all 16."]}, "run_times": ["search of a film's placings with PET-MAD (104 atoms): 62 s on 16 vCPUs (Intel Xeon).", "r²SCAN+rVV10 relaxation of a slab, 5 runs (32 to 104 atoms): 28 to 300 s each on 16 vCPUs (Intel Xeon)."]}